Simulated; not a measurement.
{"formula": "Sr3Ti2O7", "space_group": "I4/mmm", "property": "barrier to an ion's migration", "of": {"ion": "Sr", "charge": 2, "mechanism": "vacancy", "path": "the easiest"}, "method": {"name": "HSE06 in a supercell, on paths from nudged elastic bands in the learned potential PET-MAD", "program": "The DFT code, with UPET 0.3.1 and ASE 3.30 for the paths", "known_error": "In our tests on 21 barriers of charged defects in insulators, nearly all of them vacancies, HSE06 missed the measured one by 0.16 eV on average and was too low in 17, where r²SCAN missed by 0.13 eV."}, "notes": ["The barrier is the least energy, above the lowest form of one isolated vacancy, at which the hops that were found join into an endless path. The energy to make the vacancy, its binding to other defects, and zero-point motion are left out.", "The supercell has 108 atoms and repeats every 11.7 Å, with the crystal's lattice held. The vacancy is made by removing Sr²⁺, against a uniform background charge, so no polaron goes with it. The lattice is r²SCAN's, and HSE06's own could give another barrier. The potential has no notion of charge, so its own energies may be those of another charge.", "The potential's own values and the size corrections come from structures that the learned potential PET-MAD relaxed and DFT didn't. The potential was trained on r²SCAN, and has no notion of charge.", "Each energy has its own size correction, for the strain between the defect and its periodic copies, which the potential finds in a cell of 216 atoms. By a sum over point charges, the charge's interaction with its copies makes the barrier too high by about 0.7 eV divided by the static permittivity, which wasn't calculated.", "HSE06 samples the supercell's whole zone with one special k-point.", "An element's sites are numbered in the order in which the structure lists them.", "Fixed settings of the search for hops, unless a run says otherwise: BFGS relaxes the defect's forms to 0.015 eV/Å or for 150 steps, whichever comes first. A band starts with 5 to 9 images between its ends, and has springs of 1 eV/Å² and the improved tangent. FIRE moves it to 0.3 eV/Å or for 25 steps, and then, with its top image climbing and looser limits for the others, to 0.04 eV/Å or for 80 steps. A band that passes a resting place is split there. A top image that hasn't settled is then moved on its own, by BFGS. A hop is given up if its ends relax to other places, if over 0.12 eV/Å is left on its top image, or if an atom jumps over 2.2 Å between images. In a larger cell BFGS relaxes each form and saddle to 0.01 eV/Å or for 110 steps, with a saddle kept from moving along its band. Any band still running 120 minutes into the search is stopped, and so is any relaxation at 180 minutes.", "Fixed settings of DFT's correction of a hop: it takes up to 10 quasi-Newton steps, which start from the potential's force constants and move no atom over 0.2 Å. They end once the next is predicted to change the energy by under 0.02 eV, or 0.06 after the last that is allowed, and that change is added. A saddle whose first forces reach 0.15 eV/Å (rms) is also tested by a step off it, if any step is left. HSE06 takes its own such steps after the semilocal functional's, from that one's geometry and force constants wherever it has settled the cell.", "The remaining notes are on the crystal's structure and ground state.", "The gap in r²SCAN is typically 20 to 30% too narrow, by our tests."], "caution": "Some of these results are doubtful; see the notes after them.", "structure": {"cell": {"a": 3.903, "c": 20.343}, "sites": [["Sr", "2a", 0, 0, 0], ["Sr", "4e", 0, 0, 0.1843], ["Ti", "4e", 0, 0, 0.4024], ["O", "2b", 0, 0, 0.5], ["O", "4e", 0, 0, 0.3065], ["O", "8g", 0, 0.5, 0.0961]], "relaxed_in": "r²SCAN", "starting_structure": "a measured one from the Crystallography Open Database"}, "values": {"barrier_eV": 1.69, "path_crosses_the_crystal": "in the ab plane", "hops_calculated_in_DFT": [{"between": "Sr2 and Sr2", "length_Å": 3.9, "direction": "along a", "saddle_above_the_lowest_form_eV": 1.69}, {"between": "Sr2 and Sr2", "length_Å": 3.84, "saddle_above_the_lowest_form_eV": 1.9}], "neighbours_of_the_moving_ion": {"at_the_limiting_saddle": "5 O at 2.33 to 2.54 Å and 2 Ti at 3.16 Å", "nearest_other_atom_there": "Sr at 3.05 Å", "nearest_O_there_had_they_not_moved": "2.01 to 2.68 Å", "nearest_O_when_it_is_on_its_lattice_site": "9 at 2.49 to 2.77 Å"}, "size_correction_in_the_barrier_eV": -0.03, "by_the_learned_potential_alone": {"barrier_eV": 1.77, "energies_along_the_limiting_hop_without_size_correction_eV": [0.0, 0.37, 1.17, 1.67, 1.79, 1.69, 1.16, 0.38, 0.0], "limiting_hop_bows_by_Å": 0.7}}, "ground_state": {"method": "r²SCAN", "program": "dft", "energy_above_hull_meV_per_atom": 0, "magnetic_order": "none"}, "notes_on_the_results": {"notes": ["As the potential relaxes it, without DFT, the vacancy is lowest at Sr2. It is 0.79 eV higher at Sr1.", "For comparison, r²SCAN by the DFT code puts the limiting saddle 1.77 eV above the same form of the vacancy, with the same correction for the cell's size, where HSE06 has 1.69. The semilocal functional's forces were already small for the vacancy and the saddle, which it left as the potential had relaxed them.", "On the vacancy as the potential had relaxed it, HSE06 found forces of 0.11 eV/Å (rms), and took 1 step, which moved atoms by up to 0.03 Å. On the saddle as the potential had relaxed it, HSE06 found forces of 0.11 eV/Å (rms), and took 1 step, which moved atoms by up to 0.04 Å.", "HSE06's barrier was sought only for the easiest path. In the semilocal functional, the easiest path takes 1.77 eV, and joining hops into one network in all three directions takes 4.56 eV, by a calculation that rests partly on structures which only the potential relaxed.", "In the supercell the potential has 1.79 eV for the saddle that limits its own easiest path, and on the same structures, with no atom moved, a second potential, PET-OMat, has 1.74 eV.", "The search follows a limited number of forms and hops, and can miss a lower path. Of 7 candidate hops, 4 were followed to a saddle."]}, "run_times": {"this_property": ["HSE06 single point, 7 runs: from 19 s (12 atoms, 49 k-points) to 8.3 min (107 atoms, 1 k-point, charged cell) on 16 vCPUs (AMD EPYC), summing to 35 min.", "r²SCAN single point, 5 runs: from 3 s (12 atoms, 49 k-points) to 79 s (107 atoms, 1 k-point, charged cell) on 4 vCPUs (AMD EPYC), summing to 4.8 min.", "The learned potential PET-MAD, relaxations and nudged elastic bands for a vacancy's hops (107 atoms, at least 4 paths, minima and saddles relaxed again with 215 atoms): 2.7 min on 16 vCPUs (AMD EPYC).", "The learned potential PET-MAD, finite-difference Hessian to precondition DFT's steps, 3 runs (107 atoms): 95 s to 1.8 min each on 4 vCPUs (Intel Xeon), summing to 5.1 min.", "Together these used 11 vCPU-hours."]}}